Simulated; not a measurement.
{"material": "amorphous Hf₀.₈B₀.₂O₁.₉ on GaN", "family": "amorphous insulators on GaN and silicon carbide", "design": {"channel": "GaN", "host": "Hf", "guest": "B", "share": 0.2, "nitrogen": 0}, "what": "one periodic stack of amorphous Hf₀.₈B₀.₂O₁.₉ and GaN(0001), with two interfaces", "formula": "Ga120Hf32B8H18N120O85", "method": "Quenched from the melt with the learned potential PET-MAD, and partly relaxed in r²SCAN with the channel's inner planes held. The barriers use this stack's line-up, HSE06 edges for the channel, and dielectric-dependent PBE0 edges for the vibrating glass. The channel is two mirrored halves, whose backs are capped with hydrogen and face each other across a gap.", "check_against_measurements": {"summary": "Barriers for holes were compared with 18 photoemission values from three groups, mostly of simple oxides on GaN. A change of insulator within one group's values was 0.63 eV off, against 1.03 eV for predicting no change, but among the metal oxides alone it was hardly better than predicting no change. Barriers for electrons failed the same check (1.6 eV off, no better than no change), and oxynitrides, the interface's own dipole and the other properties are unchecked.", "properties": {"barrier for holes": {"bar": "missed, with an error in a change of 0.63 eV, where 0.5 was allowed and predicting no change gives 1.03", "least_change_taken_as_resolved": "0.65 eV"}}, "failed": {"barrier for electrons": "an error in a change of 1.63 eV, against a bar of 0.50 and 1.60 for predicting no change"}}, "known_limit": "Against 12 measured cases on GaN and SiC, ten of this method's conduction edges were within about 0.8 eV, as often high as low. MgO's was about 3 eV too low, and that of an oxide of Al and Ti 1.5 eV too high. So a change in the barrier for electrons between insulators was no better than predicting none.", "caveats": ["By our own rule, a cell is partly crystallised if its cations' strongest Bragg peak is over half a perfect crystal's. Glassy ones have 0.15 to 0.4 of it, and some lie between.", "The hybrid's gaps of these glasses can miss those of real films by about 2 eV either way. Silica's is 9.9 eV against a measured 8.9 (Afanas'ev and Stesmans, 2000), and MgO's barriers on GaN are 2.3 eV for holes and 0.1 for electrons, against a measured 1.2 and 2.8 (Supardan and colleagues, 2019)."], "against_photoemission": "This very pair wasn't compared. In the check's HfO₂ on GaN, the barrier for holes is 0.31 eV above the median of 2 series of measurements (whose values span 1.3 eV). This design may miss by another amount.", "quench_ps": 13.8, "partly_crystallised": false, "strongest_bragg_peak_of_the_cations": 0.2, "barriers_ev": {"electrons": 2.134, "holes": 1.032}, "r2scan_gap_at_one_k_point_ev": 2.202, "largest_force_left_ev_angstrom": 0.126, "structure_from_learned_potential": {"lattice_angstrom": [[9.567, 5.524, 0.0], [-9.567, 5.524, 0.0], [0.0, 0.0, 46.429]], "sites_fractional": [["Ga", 1.0, 0.5005, 0.6065], ["Ga", 0.1666, 0.8319, 0.6047], ["Ga", 0.0034, 0.0041, 0.6042], ["Ga", 0.161, 0.3329, 0.602], ["Ga", 0.3335, 0.664, 0.6037], ["Ga", 0.3379, 0.1682, 0.6036], ["Ga", 0.5006, 0.5008, 0.6044], ["Ga", 0.672, 0.8395, 0.6042], ["Ga", 0.5008, 0.9997, 0.6036], ["Ga", 0.6693, 0.3379, 0.6046], ["Ga", 0.8344, 0.6696, 0.6055], ["Ga", 0.8316, 0.1695, 0.6035], ["N", 0.1666, 0.6651, 0.5909], ["N", 0.3323, 0.998, 0.5903], ["N", 0.1704, 0.1688, 0.5906], ["N", 0.3341, 0.4989, 0.5902], ["N", 0.5013, 0.8327, 0.5908], ["N", 0.5019, 0.3357, 0.5903], ["N", 0.668, 0.6686, 0.5912], ["N", 0.8388, 0.0061, 0.5898], ["N", 0.6629, 0.1684, 0.5901], ["N", 0.8356, 0.5038, 0.5915], ["N", 0.0007, 0.8346, 0.5911], ["N", 0.9973, 0.3374, 0.5892], ["Ga", 0.166, 0.6658, 0.5488], ["Ga", 0.333, 0.9993, 0.5484], ["Ga", 0.1671, 0.1666, 0.5483], ["Ga", 0.3339, 0.5001, 0.5482], ["Ga", 0.5003, 0.8332, 0.5485], ["Ga", 0.5005, 0.3338, 0.5484], ["Ga", 0.6671, 0.6669, 0.5488], ["Ga", 0.8344, 0.0012, 0.5482], ["Ga", 0.6662, 0.1671, 0.5483], ["Ga", 0.8341, 0.5005, 0.549], ["Ga", 1.0, 0.8332, 0.5488], ["Ga", 0.9992, 0.3344, 0.548], ["N", 0.0, 0.5, 0.5346], ["N", 0.1667, 0.8333, 0.5346], ["N", 0.0, 0.0, 0.5346], ["N", 0.1667, 0.3333, 0.5346], ["N", 0.3333, 0.6667, 0.5346], ["N", 0.3333, 0.1667, 0.5346], ["N", 0.5, 0.5, 0.5346], ["N", 0.6667, 0.8333, 0.5346], ["N", 0.5, 0.0, 0.5346], ["N", 0.6667, 0.3333, 0.5346], ["N", 0.8333, 0.6667, 0.5346], ["N", 0.8333, 0.1667, 0.5346], ["Ga", 0.0, 0.5, 0.4924], ["Ga", 0.1667, 0.8333, 0.4924], ["Ga", 0.0, 0.0, 0.4924], ["Ga", 0.1667, 0.3333, 0.4924], ["Ga", 0.3333, 0.6667, 0.4924], ["Ga", 0.3333, 0.1667, 0.4924], ["Ga", 0.5, 0.5, 0.4924], ["Ga", 0.6667, 0.8333, 0.4924], ["Ga", 0.5, 0.0, 0.4924], ["Ga", 0.6667, 0.3333, 0.4924], ["Ga", 0.8333, 0.6667, 0.4924], ["Ga", 0.8333, 0.1667, 0.4924], ["N", 0.1667, 0.6667, 0.4786], ["N", 0.3333, 1.0, 0.4786], ["N", 0.1667, 0.1667, 0.4786], ["N", 0.3333, 0.5, 0.4786], ["N", 0.5, 0.8333, 0.4786], ["N", 0.5, 0.3333, 0.4786], ["N", 0.6667, 0.6667, 0.4786], ["N", 0.8333, 1.0, 0.4786], ["N", 0.6667, 0.1667, 0.4786], ["N", 0.8333, 0.5, 0.4786], ["N", 0.0, 0.8333, 0.4786], ["N", 1.0, 0.3333, 0.4786], ["Ga", 0.1667, 0.6667, 0.4365], ["Ga", 0.3333, 1.0, 0.4365], ["Ga", 0.1667, 0.1667, 0.4365], ["Ga", 0.3333, 0.5, 0.4365], ["Ga", 0.5, 0.8333, 0.4365], ["Ga", 0.5, 0.3333, 0.4365], ["Ga", 0.6667, 0.6667, 0.4365], ["Ga", 0.8333, 1.0, 0.4365], ["Ga", 0.6667, 0.1667, 0.4365], ["Ga", 0.8333, 0.5, 0.4365], ["Ga", 0.0, 0.8333, 0.4365], ["Ga", 1.0, 0.3333, 0.4365], ["N", 0.0, 0.5, 0.4227], ["N", 0.1667, 0.8333, 0.4227], ["N", 0.0, 0.0, 0.4227], ["N", 0.1667, 0.3333, 0.4227], ["N", 0.3333, 0.6667, 0.4227], ["N", 0.3333, 0.1667, 0.4227], ["N", 0.5, 0.5, 0.4227], ["N", 0.6667, 0.8333, 0.4227], ["N", 0.5, 0.0, 0.4227], ["N", 0.6667, 0.3333, 0.4227], ["N", 0.8333, 0.6667, 0.4227], ["N", 0.8333, 0.1667, 0.4227], ["Ga", 0.0, 0.5, 0.3806], ["Ga", 0.1667, 0.8333, 0.3806], ["Ga", 0.0, 0.0, 0.3806], ["Ga", 0.1667, 0.3333, 0.3806], ["Ga", 0.3333, 0.6667, 0.3806], ["Ga", 0.3333, 0.1667, 0.3806], ["Ga", 0.5, 0.5, 0.3806], ["Ga", 0.6667, 0.8333, 0.3806], ["Ga", 0.5, 0.0, 0.3806], ["Ga", 0.6667, 0.3333, 0.3806], ["Ga", 0.8333, 0.6667, 0.3806], ["Ga", 0.8333, 0.1667, 0.3806], ["N", 0.1667, 0.6667, 0.3668], ["N", 0.3333, 1.0, 0.3668], ["N", 0.1667, 0.1667, 0.3668], ["N", 0.3333, 0.5, 0.3668], ["N", 0.5, 0.8333, 0.3668], ["N", 0.5, 0.3333, 0.3668], ["N", 0.6667, 0.6667, 0.3668], ["N", 0.8333, 1.0, 0.3668], ["N", 0.6667, 0.1667, 0.3668], ["N", 0.8333, 0.5, 0.3668], ["N", 0.0, 0.8333, 0.3668], ["N", 1.0, 0.3333, 0.3668], ["H", 0.3333, 1.0, 0.3448], ["H", 0.1667, 0.1667, 0.3448], ["H", 0.3333, 0.5, 0.3448], ["H", 0.5, 0.8333, 0.3448], ["H", 0.6667, 0.6667, 0.3448], ["H", 0.6667, 0.1667, 0.3448], ["H", 0.8333, 0.5, 0.3448], ["H", 0.0, 0.8333, 0.3448], ["H", 1.0, 0.3333, 0.3448], ["Ga", 0.9986, 0.4981, 0.0014], ["Ga", 0.1692, 0.8333, 0.0024], ["Ga", 0.0043, 0.0023, 0.0012], ["Ga", 0.1715, 0.3355, 0.9992], ["Ga", 0.3353, 0.6679, 0.9985], ["Ga", 0.3394, 0.1703, 0.0007], ["Ga", 0.5022, 0.5042, 0.0002], ["Ga", 0.6725, 0.8379, 0.0005], ["Ga", 0.506, 0.0046, 0.0002], ["Ga", 0.678, 0.3398, 0.0008], ["Ga", 0.8363, 0.6704, 0.0008], ["Ga", 0.8338, 0.1659, 0.0016], ["N", 0.1678, 0.665, 0.0137], ["N", 0.3386, 0.0028, 0.0139], ["N", 0.1725, 0.1694, 0.0138], ["N", 0.3363, 0.5033, 0.0138], ["N", 0.5025, 0.8354, 0.0129], ["N", 0.507, 0.3374, 0.0126], ["N", 0.6673, 0.669, 0.0145], ["N", 0.8387, 0.0026, 0.0147], ["N", 0.6706, 0.1713, 0.0146], ["N", 0.8367, 0.5053, 0.0152], ["N", 0.0038, 0.8363, 0.0145], ["N", 0.0025, 0.3315, 0.0136], ["Ga", 0.1672, 0.666, 0.0559], ["Ga", 0.3346, 0.0008, 0.0561], ["Ga", 0.1675, 0.1674, 0.0559], ["Ga", 0.3338, 0.5007, 0.0556], ["Ga", 0.5001, 0.833, 0.0554], ["Ga", 0.5012, 0.3343, 0.0556], ["Ga", 0.6665, 0.6669, 0.056], ["Ga", 0.8339, 1.0, 0.0564], ["Ga", 0.6671, 0.1673, 0.0564], ["Ga", 0.8337, 0.5009, 0.0566], ["Ga", 0.0, 0.8335, 0.0564], ["Ga", 0.0008, 0.3329, 0.0558], ["N", 0.0, 0.5, 0.0697], ["N", 0.1667, 0.8333, 0.0697], ["N", 0.0, 0.0, 0.0697], ["N", 0.1667, 0.3333, 0.0697], ["N", 0.3333, 0.6667, 0.0697], ["N", 0.3333, 0.1667, 0.0697], ["N", 0.5, 0.5, 0.0697], ["N", 0.6667, 0.8333, 0.0697], ["N", 0.5, 0.0, 0.0697], ["N", 0.6667, 0.3333, 0.0697], ["N", 0.8333, 0.6667, 0.0697], ["N", 0.8333, 0.1667, 0.0697], ["Ga", 0.0, 0.5, 0.1119], ["Ga", 0.1667, 0.8333, 0.1119], ["Ga", 0.0, 0.0, 0.1119], ["Ga", 0.1667, 0.3333, 0.1119], ["Ga", 0.3333, 0.6667, 0.1119], ["Ga", 0.3333, 0.1667, 0.1119], ["Ga", 0.5, 0.5, 0.1119], ["Ga", 0.6667, 0.8333, 0.1119], ["Ga", 0.5, 0.0, 0.1119], ["Ga", 0.6667, 0.3333, 0.1119], ["Ga", 0.8333, 0.6667, 0.1119], ["Ga", 0.8333, 0.1667, 0.1119], ["N", 0.1667, 0.6667, 0.1257], ["N", 0.3333, 1.0, 0.1257], ["N", 0.1667, 0.1667, 0.1257], ["N", 0.3333, 0.5, 0.1257], ["N", 0.5, 0.8333, 0.1257], ["N", 0.5, 0.3333, 0.1257], ["N", 0.6667, 0.6667, 0.1257], ["N", 0.8333, 1.0, 0.1257], ["N", 0.6667, 0.1667, 0.1257], ["N", 0.8333, 0.5, 0.1257], ["N", 0.0, 0.8333, 0.1257], ["N", 1.0, 0.3333, 0.1257], ["Ga", 0.1667, 0.6667, 0.1678], ["Ga", 0.3333, 1.0, 0.1678], ["Ga", 0.1667, 0.1667, 0.1678], ["Ga", 0.3333, 0.5, 0.1678], ["Ga", 0.5, 0.8333, 0.1678], ["Ga", 0.5, 0.3333, 0.1678], ["Ga", 0.6667, 0.6667, 0.1678], ["Ga", 0.8333, 1.0, 0.1678], ["Ga", 0.6667, 0.1667, 0.1678], ["Ga", 0.8333, 0.5, 0.1678], ["Ga", 0.0, 0.8333, 0.1678], ["Ga", 1.0, 0.3333, 0.1678], ["N", 0.0, 0.5, 0.1816], ["N", 0.1667, 0.8333, 0.1816], ["N", 0.0, 0.0, 0.1816], ["N", 0.1667, 0.3333, 0.1816], ["N", 0.3333, 0.6667, 0.1816], ["N", 0.3333, 0.1667, 0.1816], ["N", 0.5, 0.5, 0.1816], ["N", 0.6667, 0.8333, 0.1816], ["N", 0.5, 0.0, 0.1816], ["N", 0.6667, 0.3333, 0.1816], ["N", 0.8333, 0.6667, 0.1816], ["N", 0.8333, 0.1667, 0.1816], ["Ga", 0.0, 0.5, 0.2238], ["Ga", 0.1667, 0.8333, 0.2238], ["Ga", 0.0, 0.0, 0.2238], ["Ga", 0.1667, 0.3333, 0.2238], ["Ga", 0.3333, 0.6667, 0.2238], ["Ga", 0.3333, 0.1667, 0.2238], ["Ga", 0.5, 0.5, 0.2238], ["Ga", 0.6667, 0.8333, 0.2238], ["Ga", 0.5, 0.0, 0.2238], ["Ga", 0.6667, 0.3333, 0.2238], ["Ga", 0.8333, 0.6667, 0.2238], ["Ga", 0.8333, 0.1667, 0.2238], ["N", 0.1667, 0.6667, 0.2375], ["N", 0.3333, 1.0, 0.2375], ["N", 0.1667, 0.1667, 0.2375], ["N", 0.3333, 0.5, 0.2375], ["N", 0.5, 0.8333, 0.2375], ["N", 0.5, 0.3333, 0.2375], ["N", 0.6667, 0.6667, 0.2375], ["N", 0.8333, 1.0, 0.2375], ["N", 0.6667, 0.1667, 0.2375], ["N", 0.8333, 0.5, 0.2375], ["N", 0.0, 0.8333, 0.2375], ["N", 1.0, 0.3333, 0.2375], ["H", 0.3333, 1.0, 0.2595], ["H", 0.1667, 0.1667, 0.2595], ["H", 0.3333, 0.5, 0.2595], ["H", 0.5, 0.8333, 0.2595], ["H", 0.6667, 0.6667, 0.2595], ["H", 0.6667, 0.1667, 0.2595], ["H", 0.8333, 0.5, 0.2595], ["H", 0.0, 0.8333, 0.2595], ["H", 1.0, 0.3333, 0.2595], ["O", 0.8264, 0.1187, 0.7346], ["O", 0.1487, 0.4553, 0.6904], ["O", 0.188, 0.1443, 0.8648], ["O", 0.9528, 0.0062, 0.8628], ["O", 0.021, 0.541, 0.8683], ["Hf", 0.378, 0.3434, 0.7901], ["O", 0.3769, 0.3489, 0.9125], ["Hf", 0.0611, 0.18, 0.8325], ["O", 0.4294, 0.5059, 0.7035], ["O", 0.1953, 0.349, 0.9605], ["O", 0.4906, 0.0426, 0.8555], ["O", 0.6821, 0.5165, 0.9162], ["Hf", 0.3454, 0.3506, 0.869], ["Hf", 0.6801, 0.6826, 0.9389], ["O", 0.0338, 0.9023, 0.804], ["O", 0.654, 0.3532, 0.6446], ["O", 0.7267, 0.7464, 0.8243], ["Hf", 0.3478, 0.3067, 0.723], ["O", 0.8133, 0.6795, 0.8687], ["O", 0.8476, 0.3562, 0.6954], ["O", 0.2476, 0.3045, 0.7584], ["O", 0.5833, 0.816, 0.8743], ["Hf", 0.0009, 0.668, 0.6722], ["O", 0.5972, 0.0891, 0.7878], ["O", 0.1792, 0.7399, 0.6972], ["O", 0.1722, 0.6645, 0.7679], ["O", 0.6027, 0.8713, 0.7517], ["O", 0.5324, 0.2078, 0.9074], ["O", 0.1538, 0.5339, 0.9189], ["O", 0.3203, 0.6618, 0.9588], ["Hf", 0.5489, 0.7055, 0.7196], ["Hf", 0.0259, 0.375, 0.8904], ["Hf", 0.866, 0.5663, 0.8959], ["O", 0.4945, 0.4992, 0.6447], ["B", 0.9473, 0.942, 0.792], ["O", 0.9195, 0.1078, 0.6879], ["O", 0.4981, 0.7814, 0.8047], ["B", 0.9333, 0.5268, 0.8459], ["O", 0.7926, 0.8447, 0.9099], ["O", 0.0359, 0.7067, 0.9148], ["Hf", 0.304, 0.4859, 0.9318], ["O", 0.4892, 0.3308, 0.7538], ["Hf", 0.5314, 0.1754, 0.6678], ["O", 0.7949, 0.4499, 0.8554], ["Hf", 0.5276, 0.3359, 0.9342], ["O", 0.884, 0.6281, 0.7653], ["Hf", 0.072, 0.7452, 0.7892], ["O", 0.2408, 0.0945, 0.7182], ["O", 0.496, 0.9949, 0.644], ["Hf", 0.627, 0.7348, 0.7844], ["Hf", 0.8806, 0.7618, 0.7331], ["O", 0.3461, 0.0025, 0.685], ["Hf", 0.6454, 0.5144, 0.6722], ["O", 0.2333, 0.4267, 0.8853], ["Hf", 0.6968, 0.4514, 0.762], ["O", 0.7053, 0.3493, 0.9595], ["O", 0.8558, 0.3941, 0.9174], ["Hf", 0.6306, 0.0651, 0.7477], ["O", 0.6957, 0.4044, 0.8014], ["O", 0.0801, 0.8533, 0.7498], ["O", 0.5335, 0.458, 0.8544], ["O", 0.0698, 0.018, 0.9076], ["B", 0.8599, 0.054, 0.7147], ["O", 0.0269, 0.0058, 0.6444], ["O", 0.9643, 0.6077, 0.8222], ["O", 0.8444, 0.859, 0.7722], ["Hf", 0.2396, 0.9107, 0.7237], ["Hf", 0.1947, 0.0703, 0.6726], ["O", 0.9589, 0.467, 0.9631], ["B", 0.4929, 0.7523, 0.8963], ["O", 0.7026, 0.8517, 0.9611], ["O", 0.1378, 0.3432, 0.6407], ["O", 0.8213, 0.6754, 0.9623], ["O", 0.82, 0.9109, 0.7159], ["O", 0.8274, 0.203, 0.6411], ["Hf", 0.4455, 0.0522, 0.8147], ["O", 0.9837, 0.2787, 0.8516], ["O", 0.9533, 0.0659, 0.8003], ["Hf", 0.7637, 0.8251, 0.8645], ["O", 0.5577, 0.5299, 0.7962], ["Hf", 0.2985, 0.4689, 0.6676], ["O", 0.7933, 0.1237, 0.9618], ["O", 0.0199, 0.0138, 0.9608], ["O", 0.3321, 0.6547, 0.6441], ["O", 0.2971, 0.9482, 0.9133], ["Hf", 0.9701, 0.3173, 0.6695], ["B", 0.0716, 0.0515, 0.88], ["Hf", 0.3497, 0.8209, 0.6675], ["O", 0.3512, 0.1705, 0.9595], ["O", 0.8419, 0.6011, 0.702], ["O", 0.9915, 0.5083, 0.6473], ["O", 0.6717, 0.6381, 0.7446], ["B", 0.7438, 0.2796, 0.7133], ["O", 0.5294, 0.3297, 0.6934], ["B", 0.8427, 0.4027, 0.9472], ["O", 0.7154, 0.8751, 0.642], ["Hf", 0.8774, 0.0246, 0.9332], ["O", 0.2456, 0.2646, 0.6821], ["O", 0.3812, 0.1853, 0.8089], ["Hf", 0.8467, 0.8894, 0.6703], ["Hf", 0.7007, 0.5422, 0.8306], ["O", 0.3976, 0.7958, 0.9027], ["O", 0.5056, 0.5081, 0.9593], ["O", 0.3543, 0.1545, 0.6434], ["Hf", 0.4947, 0.0205, 0.8964], ["O", 0.966, 0.1978, 0.9114], ["O", 0.1657, 0.8123, 0.6445], ["Hf", 0.3757, 0.7692, 0.7723], ["O", 0.8374, 0.6721, 0.6466], ["O", 0.0214, 0.8685, 0.6912], ["B", 0.6606, 0.0614, 0.9482], ["O", 0.1805, 0.8458, 0.9625], ["O", 0.2574, 0.339, 0.8261], ["Hf", 0.2185, 0.7336, 0.9294], ["O", 0.4963, 0.6514, 0.9131], ["O", 0.6683, 0.0354, 0.9195], ["O", 0.2881, 0.8717, 0.8023], ["O", 0.4647, 0.7951, 0.6962], ["O", 0.7321, 0.3063, 0.742], ["O", 0.6806, 0.7016, 0.6869], ["O", 0.5372, 0.0257, 0.9608], ["Hf", 0.1913, 0.0065, 0.9397], ["O", 0.4063, 0.9389, 0.7453], ["O", 0.4285, 0.6275, 0.7568], ["O", 0.6289, 0.1489, 0.7043]]}, "structure_after_r2scan": {"lattice_angstrom": [[9.567, 5.524, 0.0], [-9.567, 5.524, 0.0], [0.0, 0.0, 46.429]], "sites_fractional": [["Ga", 0.9987, 0.4994, 0.606], ["Ga", 0.1632, 0.8301, 0.6045], ["Ga", 0.0014, 0.0025, 0.6042], ["Ga", 0.1606, 0.3321, 0.6017], ["Ga", 0.3316, 0.6629, 0.6032], ["Ga", 0.3356, 0.166, 0.6038], ["Ga", 0.499, 0.4998, 0.6041], ["Ga", 0.6701, 0.8379, 0.604], ["Ga", 0.4987, 0.9976, 0.6036], ["Ga", 0.667, 0.3359, 0.6051], ["Ga", 0.8312, 0.6663, 0.6055], ["Ga", 0.8308, 0.1683, 0.6035], ["N", 0.1649, 0.6643, 0.5906], ["N", 0.3303, 0.9963, 0.5904], ["N", 0.1688, 0.1672, 0.5906], ["N", 0.3329, 0.4981, 0.5899], ["N", 0.4999, 0.8316, 0.5906], ["N", 0.4999, 0.334, 0.5905], ["N", 0.6663, 0.6672, 0.591], ["N", 0.8375, 0.0048, 0.5898], ["N", 0.6615, 0.167, 0.5905], ["N", 0.8333, 0.5012, 0.5914], ["N", 0.9975, 0.8326, 0.5912], ["N", 0.9966, 0.3362, 0.5892], ["Ga", 0.1658, 0.6659, 0.5487], ["Ga", 0.3328, 0.9992, 0.5485], ["Ga", 0.167, 0.1664, 0.5484], ["Ga", 0.3338, 0.5, 0.5481], ["Ga", 0.5002, 0.8333, 0.5485], ["Ga", 0.5003, 0.3335, 0.5486], ["Ga", 0.6671, 0.6668, 0.5488], ["Ga", 0.8344, 0.0011, 0.5483], ["Ga", 0.6659, 0.1671, 0.5486], ["Ga", 0.8337, 0.5002, 0.5491], ["Ga", 0.9994, 0.8329, 0.5489], ["Ga", 0.9991, 0.3343, 0.548], ["N", 0.0, 0.5, 0.5346], ["N", 0.1667, 0.8333, 0.5346], ["N", 0.0, 0.0, 0.5346], ["N", 0.1667, 0.3333, 0.5346], ["N", 0.3333, 0.6667, 0.5346], ["N", 0.3333, 0.1667, 0.5346], ["N", 0.5, 0.5, 0.5346], ["N", 0.6667, 0.8333, 0.5346], ["N", 0.5, 0.0, 0.5346], ["N", 0.6667, 0.3333, 0.5346], ["N", 0.8333, 0.6667, 0.5346], ["N", 0.8333, 0.1667, 0.5346], ["Ga", 0.0, 0.5, 0.4924], ["Ga", 0.1667, 0.8333, 0.4924], ["Ga", 0.0, 0.0, 0.4924], ["Ga", 0.1667, 0.3333, 0.4924], ["Ga", 0.3333, 0.6667, 0.4924], ["Ga", 0.3333, 0.1667, 0.4924], ["Ga", 0.5, 0.5, 0.4924], ["Ga", 0.6667, 0.8333, 0.4924], ["Ga", 0.5, 0.0, 0.4924], ["Ga", 0.6667, 0.3333, 0.4924], ["Ga", 0.8333, 0.6667, 0.4924], ["Ga", 0.8333, 0.1667, 0.4924], ["N", 0.1667, 0.6667, 0.4786], ["N", 0.3333, 1.0, 0.4786], ["N", 0.1667, 0.1667, 0.4786], ["N", 0.3333, 0.5, 0.4786], ["N", 0.5, 0.8333, 0.4786], ["N", 0.5, 0.3333, 0.4786], ["N", 0.6667, 0.6667, 0.4786], ["N", 0.8333, 1.0, 0.4786], ["N", 0.6667, 0.1667, 0.4786], ["N", 0.8333, 0.5, 0.4786], ["N", 0.0, 0.8333, 0.4786], ["N", 1.0, 0.3333, 0.4786], ["Ga", 0.1667, 0.6667, 0.4365], ["Ga", 0.3333, 1.0, 0.4365], ["Ga", 0.1667, 0.1667, 0.4365], ["Ga", 0.3333, 0.5, 0.4365], ["Ga", 0.5, 0.8333, 0.4365], ["Ga", 0.5, 0.3333, 0.4365], ["Ga", 0.6667, 0.6667, 0.4365], ["Ga", 0.8333, 1.0, 0.4365], ["Ga", 0.6667, 0.1667, 0.4365], ["Ga", 0.8333, 0.5, 0.4365], ["Ga", 0.0, 0.8333, 0.4365], ["Ga", 1.0, 0.3333, 0.4365], ["N", 0.0, 0.5, 0.4227], ["N", 0.1667, 0.8333, 0.4227], ["N", 0.0, 0.0, 0.4227], ["N", 0.1667, 0.3333, 0.4227], ["N", 0.3333, 0.6667, 0.4227], ["N", 0.3333, 0.1667, 0.4227], ["N", 0.5, 0.5, 0.4227], ["N", 0.6667, 0.8333, 0.4227], ["N", 0.5, 0.0, 0.4227], ["N", 0.6667, 0.3333, 0.4227], ["N", 0.8333, 0.6667, 0.4227], ["N", 0.8333, 0.1667, 0.4227], ["Ga", 0.0, 0.5, 0.3806], ["Ga", 0.1667, 0.8333, 0.3806], ["Ga", 0.0, 0.0, 0.3806], ["Ga", 0.1667, 0.3333, 0.3806], ["Ga", 0.3333, 0.6667, 0.3806], ["Ga", 0.3333, 0.1667, 0.3806], ["Ga", 0.5, 0.5, 0.3806], ["Ga", 0.6667, 0.8333, 0.3806], ["Ga", 0.5, 0.0, 0.3806], ["Ga", 0.6667, 0.3333, 0.3806], ["Ga", 0.8333, 0.6667, 0.3806], ["Ga", 0.8333, 0.1667, 0.3806], ["N", 0.1667, 0.6667, 0.3668], ["N", 0.3333, 1.0, 0.3668], ["N", 0.1667, 0.1667, 0.3668], ["N", 0.3333, 0.5, 0.3668], ["N", 0.5, 0.8333, 0.3668], ["N", 0.5, 0.3333, 0.3668], ["N", 0.6667, 0.6667, 0.3668], ["N", 0.8333, 1.0, 0.3668], ["N", 0.6667, 0.1667, 0.3668], ["N", 0.8333, 0.5, 0.3668], ["N", 0.0, 0.8333, 0.3668], ["N", 1.0, 0.3333, 0.3668], ["H", 0.3333, 1.0, 0.3448], ["H", 0.1667, 0.1667, 0.3448], ["H", 0.3333, 0.5, 0.3448], ["H", 0.5, 0.8333, 0.3448], ["H", 0.6667, 0.6667, 0.3448], ["H", 0.6667, 0.1667, 0.3448], ["H", 0.8333, 0.5, 0.3448], ["H", 0.0, 0.8333, 0.3448], ["H", 1.0, 0.3333, 0.3448], ["Ga", 0.9958, 0.4966, 0.0006], ["Ga", 0.1659, 0.8309, 0.0021], ["Ga", 0.002, 0.0011, 0.0012], ["Ga", 0.1692, 0.3338, 0.999], ["Ga", 0.3323, 0.6657, 0.9982], ["Ga", 0.3371, 0.1686, 0.0004], ["Ga", 0.5001, 0.5026, 0.9998], ["Ga", 0.6697, 0.8355, 0.0002], ["Ga", 0.5032, 0.0026, 0.0002], ["Ga", 0.6759, 0.3384, 0.0004], ["Ga", 0.8339, 0.669, 0.0005], ["Ga", 0.8306, 0.1637, 0.0012], ["N", 0.165, 0.6632, 0.0135], ["N", 0.3357, 0.0006, 0.0137], ["N", 0.1708, 0.1682, 0.0139], ["N", 0.3343, 0.5017, 0.0136], ["N", 0.4999, 0.8334, 0.0129], ["N", 0.5051, 0.3358, 0.0125], ["N", 0.6652, 0.6673, 0.0144], ["N", 0.836, 0.001, 0.0146], ["N", 0.6683, 0.1699, 0.0145], ["N", 0.8347, 0.5037, 0.015], ["N", 0.0013, 0.8348, 0.0145], ["N", 0.9998, 0.3303, 0.0132], ["Ga", 0.1667, 0.6657, 0.0557], ["Ga", 0.3341, 0.0004, 0.0559], ["Ga", 0.1672, 0.1673, 0.0558], ["Ga", 0.3336, 0.5006, 0.0555], ["Ga", 0.4997, 0.8327, 0.0553], ["Ga", 0.5011, 0.3342, 0.0555], ["Ga", 0.6663, 0.6667, 0.0559], ["Ga", 0.8335, 0.9998, 0.0563], ["Ga", 0.6668, 0.1672, 0.0563], ["Ga", 0.8335, 0.5008, 0.0564], ["Ga", 0.9996, 0.8333, 0.0562], ["Ga", 0.0004, 0.3328, 0.0556], ["N", 0.0, 0.5, 0.0697], ["N", 0.1667, 0.8333, 0.0697], ["N", 0.0, 0.0, 0.0697], ["N", 0.1667, 0.3333, 0.0697], ["N", 0.3333, 0.6667, 0.0697], ["N", 0.3333, 0.1667, 0.0697], ["N", 0.5, 0.5, 0.0697], ["N", 0.6667, 0.8333, 0.0697], ["N", 0.5, 0.0, 0.0697], ["N", 0.6667, 0.3333, 0.0697], ["N", 0.8333, 0.6667, 0.0697], ["N", 0.8333, 0.1667, 0.0697], ["Ga", 0.0, 0.5, 0.1119], ["Ga", 0.1667, 0.8333, 0.1119], ["Ga", 0.0, 0.0, 0.1119], ["Ga", 0.1667, 0.3333, 0.1119], ["Ga", 0.3333, 0.6667, 0.1119], ["Ga", 0.3333, 0.1667, 0.1119], ["Ga", 0.5, 0.5, 0.1119], ["Ga", 0.6667, 0.8333, 0.1119], ["Ga", 0.5, 0.0, 0.1119], ["Ga", 0.6667, 0.3333, 0.1119], ["Ga", 0.8333, 0.6667, 0.1119], ["Ga", 0.8333, 0.1667, 0.1119], ["N", 0.1667, 0.6667, 0.1257], ["N", 0.3333, 1.0, 0.1257], ["N", 0.1667, 0.1667, 0.1257], ["N", 0.3333, 0.5, 0.1257], ["N", 0.5, 0.8333, 0.1257], ["N", 0.5, 0.3333, 0.1257], ["N", 0.6667, 0.6667, 0.1257], ["N", 0.8333, 1.0, 0.1257], ["N", 0.6667, 0.1667, 0.1257], ["N", 0.8333, 0.5, 0.1257], ["N", 0.0, 0.8333, 0.1257], ["N", 1.0, 0.3333, 0.1257], ["Ga", 0.1667, 0.6667, 0.1678], ["Ga", 0.3333, 1.0, 0.1678], ["Ga", 0.1667, 0.1667, 0.1678], ["Ga", 0.3333, 0.5, 0.1678], ["Ga", 0.5, 0.8333, 0.1678], ["Ga", 0.5, 0.3333, 0.1678], ["Ga", 0.6667, 0.6667, 0.1678], ["Ga", 0.8333, 1.0, 0.1678], ["Ga", 0.6667, 0.1667, 0.1678], ["Ga", 0.8333, 0.5, 0.1678], ["Ga", 0.0, 0.8333, 0.1678], ["Ga", 1.0, 0.3333, 0.1678], ["N", 0.0, 0.5, 0.1816], ["N", 0.1667, 0.8333, 0.1816], ["N", 0.0, 0.0, 0.1816], ["N", 0.1667, 0.3333, 0.1816], ["N", 0.3333, 0.6667, 0.1816], ["N", 0.3333, 0.1667, 0.1816], ["N", 0.5, 0.5, 0.1816], ["N", 0.6667, 0.8333, 0.1816], ["N", 0.5, 0.0, 0.1816], ["N", 0.6667, 0.3333, 0.1816], ["N", 0.8333, 0.6667, 0.1816], ["N", 0.8333, 0.1667, 0.1816], ["Ga", 0.0, 0.5, 0.2238], ["Ga", 0.1667, 0.8333, 0.2238], ["Ga", 0.0, 0.0, 0.2238], ["Ga", 0.1667, 0.3333, 0.2238], ["Ga", 0.3333, 0.6667, 0.2238], ["Ga", 0.3333, 0.1667, 0.2238], ["Ga", 0.5, 0.5, 0.2238], ["Ga", 0.6667, 0.8333, 0.2238], ["Ga", 0.5, 0.0, 0.2238], ["Ga", 0.6667, 0.3333, 0.2238], ["Ga", 0.8333, 0.6667, 0.2238], ["Ga", 0.8333, 0.1667, 0.2238], ["N", 0.1667, 0.6667, 0.2375], ["N", 0.3333, 1.0, 0.2375], ["N", 0.1667, 0.1667, 0.2375], ["N", 0.3333, 0.5, 0.2375], ["N", 0.5, 0.8333, 0.2375], ["N", 0.5, 0.3333, 0.2375], ["N", 0.6667, 0.6667, 0.2375], ["N", 0.8333, 1.0, 0.2375], ["N", 0.6667, 0.1667, 0.2375], ["N", 0.8333, 0.5, 0.2375], ["N", 0.0, 0.8333, 0.2375], ["N", 1.0, 0.3333, 0.2375], ["H", 0.3333, 1.0, 0.2595], ["H", 0.1667, 0.1667, 0.2595], ["H", 0.3333, 0.5, 0.2595], ["H", 0.5, 0.8333, 0.2595], ["H", 0.6667, 0.6667, 0.2595], ["H", 0.6667, 0.1667, 0.2595], ["H", 0.8333, 0.5, 0.2595], ["H", 0.0, 0.8333, 0.2595], ["H", 1.0, 0.3333, 0.2595], ["O", 0.8305, 0.1248, 0.7356], ["O", 0.1522, 0.4557, 0.6907], ["O", 0.1806, 0.1315, 0.8648], ["O", 0.9451, 0.0004, 0.8633], ["O", 0.0157, 0.5317, 0.867], ["Hf", 0.3745, 0.3342, 0.7896], ["O", 0.3686, 0.3387, 0.9123], ["Hf", 0.0519, 0.1702, 0.8326], ["O", 0.4381, 0.5038, 0.7023], ["O", 0.1889, 0.3422, 0.9604], ["O", 0.4827, 0.0322, 0.8558], ["O", 0.678, 0.5112, 0.9156], ["Hf", 0.334, 0.3374, 0.8686], ["Hf", 0.6747, 0.6763, 0.9383], ["O", 0.0148, 0.8837, 0.8049], ["O", 0.6472, 0.3461, 0.6451], ["O", 0.7125, 0.747, 0.8244], ["Hf", 0.3424, 0.2989, 0.7224], ["O", 0.7955, 0.6738, 0.8683], ["O", 0.8568, 0.364, 0.6949], ["O", 0.2434, 0.297, 0.7584], ["O", 0.5719, 0.8115, 0.8745], ["Hf", 0.9864, 0.6569, 0.6723], ["O", 0.6027, 0.0965, 0.7882], ["O", 0.1656, 0.7336, 0.696], ["O", 0.1856, 0.7211, 0.7547], ["O", 0.5956, 0.8742, 0.75], ["O", 0.5266, 0.1991, 0.9073], ["O", 0.1468, 0.5252, 0.9185], ["O", 0.3104, 0.654, 0.9587], ["Hf", 0.546, 0.7063, 0.7186], ["Hf", 0.0196, 0.3684, 0.8897], ["Hf", 0.8587, 0.5586, 0.8926], ["O", 0.4924, 0.4992, 0.6442], ["B", 0.9315, 0.9282, 0.7926], ["O", 0.9203, 0.111, 0.6886], ["O", 0.4945, 0.796, 0.8029], ["B", 0.944, 0.5299, 0.8421], ["O", 0.7844, 0.8403, 0.9096], ["O", 0.026, 0.6972, 0.9123], ["Hf", 0.2972, 0.4781, 0.9313], ["O", 0.4902, 0.3382, 0.7534], ["Hf", 0.5251, 0.1688, 0.6681], ["O", 0.8025, 0.4662, 0.8497], ["Hf", 0.5238, 0.3307, 0.9333], ["O", 0.8932, 0.6319, 0.7614], ["Hf", 0.0706, 0.7508, 0.7863], ["O", 0.238, 0.09, 0.7176], ["O", 0.4874, 0.9884, 0.6439], ["Hf", 0.6117, 0.7305, 0.7845], ["Hf", 0.8778, 0.7698, 0.7321], ["O", 0.3402, 0.9947, 0.6857], ["Hf", 0.6362, 0.5112, 0.6732], ["O", 0.2251, 0.4169, 0.8849], ["Hf", 0.7019, 0.4615, 0.7568], ["O", 0.7023, 0.3474, 0.9592], ["O", 0.8493, 0.3917, 0.9166], ["Hf", 0.6352, 0.0768, 0.7478], ["O", 0.6939, 0.433, 0.7973], ["O", 0.072, 0.8759, 0.7494], ["O", 0.5246, 0.438, 0.8556], ["O", 0.062, 0.0102, 0.908], ["B", 0.8589, 0.0581, 0.7153], ["O", 0.0221, 0.0039, 0.6445], ["O", 0.9999, 0.6035, 0.818], ["O", 0.8309, 0.8495, 0.7724], ["Hf", 0.2301, 0.8959, 0.725], ["Hf", 0.1907, 0.0656, 0.6731], ["O", 0.9563, 0.471, 0.9621], ["B", 0.4817, 0.7441, 0.8964], ["O", 0.6959, 0.8451, 0.9609], ["O", 0.1406, 0.3457, 0.6404], ["O", 0.816, 0.6716, 0.9621], ["O", 0.8121, 0.9138, 0.7162], ["O", 0.8309, 0.1993, 0.6413], ["Hf", 0.4445, 0.042, 0.8145], ["O", 0.9752, 0.2698, 0.8512], ["O", 0.94, 0.0522, 0.8012], ["Hf", 0.7542, 0.8242, 0.8647], ["O", 0.5247, 0.5305, 0.7998], ["Hf", 0.3003, 0.4704, 0.6674], ["O", 0.7888, 0.1198, 0.9616], ["O", 0.0154, 0.0107, 0.961], ["O", 0.3273, 0.6526, 0.6434], ["O", 0.2881, 0.9413, 0.9133], ["Hf", 0.9745, 0.3186, 0.669], ["B", 0.0637, 0.0425, 0.8803], ["Hf", 0.3357, 0.8144, 0.6667], ["O", 0.3483, 0.1658, 0.9595], ["O", 0.8256, 0.5899, 0.7026], ["O", 0.9904, 0.5059, 0.6467], ["O", 0.6653, 0.6349, 0.745], ["B", 0.7494, 0.2816, 0.7115], ["O", 0.5232, 0.3212, 0.6939], ["B", 0.8387, 0.4033, 0.9464], ["O", 0.7102, 0.872, 0.6417], ["Hf", 0.8717, 0.0193, 0.9331], ["O", 0.2434, 0.2626, 0.6816], ["O", 0.3841, 0.1768, 0.8083], ["Hf", 0.843, 0.8961, 0.6703], ["Hf", 0.6807, 0.5428, 0.8299], ["O", 0.3849, 0.785, 0.903], ["O", 0.5007, 0.5041, 0.9591], ["O", 0.3475, 0.1483, 0.6435], ["Hf", 0.4852, 0.0096, 0.8966], ["O", 0.9586, 0.1908, 0.9109], ["O", 0.155, 0.8077, 0.6443], ["Hf", 0.382, 0.7852, 0.7684], ["O", 0.8272, 0.6596, 0.6464], ["O", 0.0052, 0.8596, 0.6911], ["B", 0.6557, 0.0566, 0.9481], ["O", 0.1684, 0.8378, 0.9621], ["O", 0.2498, 0.3234, 0.8261], ["Hf", 0.2049, 0.7229, 0.9291], ["O", 0.4881, 0.6436, 0.9127], ["O", 0.6612, 0.0277, 0.9195], ["O", 0.285, 0.8663, 0.8001], ["O", 0.4453, 0.7788, 0.6959], ["O", 0.7312, 0.3074, 0.74], ["O", 0.6822, 0.7061, 0.6872], ["O", 0.5323, 0.0218, 0.9608], ["Hf", 0.1868, 0.003, 0.9397], ["O", 0.4177, 0.962, 0.7436], ["O", 0.4213, 0.6313, 0.7558], ["O", 0.6389, 0.1503, 0.7022]]}, "definitions": "The barrier for holes is the channel's valence edge less the insulator's, and that for electrons is the insulator's conduction edge less the channel's. By our own rule, the glass's valence edge passes over one filled level for every 20 anions, which in oxides usually puts it 0.2 to 0.7 eV under the highest, and with nitrogen can put it further. Its conduction edge passes over up to as many empty levels that are spread over fewer than ten atoms.", "run_times": ["r²SCAN and HSE06 on the channel's crystal (4 atoms): 11 s on 16 vCPUs (Intel Xeon).", "melt, quench and vibrations of the glass with PET-MAD, 6 runs (116 atoms): 1,076 to 4,463 s each on 4 vCPUs (AMD EPYC, Intel Xeon).", "r²SCAN relaxation of the glass in the DFT code, 6 runs (116 atoms): 196 to 1,174 s each on 16 vCPUs (AMD EPYC, Intel Xeon).", "levels of the glass in the DFT code, once with HSE06 and twice with dielectric-dependent PBE0, 6 runs (116 atoms): 834 to 1,668 s each on 16 vCPUs (Intel Xeon).", "melt and quench of the insulator on the channel with PET-MAD, 10 runs (293 atoms): 822 to 1,838 s each on 16 vCPUs (AMD EPYC, Intel Xeon).", "r²SCAN relaxation of the stack in the DFT code, 10 runs (383 atoms): 527 to 938 s each on 16 vCPUs (AMD EPYC, Intel Xeon)."]}